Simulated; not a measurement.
{"formula": "Sr3Al3N5", "space_group": "P-1", "property": "electronic permittivity and Born charges", "method": {"name": "HSE06 perturbation theory, with the ions held, on the structure from r²SCAN", "program": "dft", "known_error": "In our tests of HSE06 on 19 crystals without moments, the electronic permittivity was typically 2% from the measured one, and at worst 35% too low."}, "notes": ["The indices and the reflectance, at normal incidence, hold well below the gap and above the vibrations, and the polarisability is by Clausius and Mossotti's relation. A single permittivity is a mean over directions, and the single index and the reflectance follow from the mean electronic permittivity. The principal indices are listed lowest first, and the birefringence is their spread.", "Tensors have x along a and y in the plane of a and b, and a Born tensor is that of the atom at its site's listed position, with a row for each direction of the field. An element's sites are numbered in the structure's order.", "The structure's stability wasn't tested in HSE06.", "The remaining notes are on the crystal's structure and ground state.", "The gap in r²SCAN is typically 20 to 30% too narrow, by our tests."], "structure": {"cell": {"a": 5.729, "b": 7.249, "c": 8.57, "alpha": 108.91, "beta": 102.72, "gamma": 96.12}, "sites": [["Sr", "2i", 0.1638, 0.1556, 0.2083], ["Sr", "2i", 0.1693, 0.3582, 0.8787], ["Sr", "2i", 0.3115, 0.9229, 0.6085], ["Al", "2i", 0.2006, 0.4615, 0.5758], ["Al", "2i", 0.3891, 0.6144, 0.2912], ["Al", "2i", 0.4104, 0.8178, 0.9735], ["N", "2i", 0.1236, 0.5516, 0.387], ["N", "2i", 0.2706, 0.0194, 0.9111], ["N", "2i", 0.2815, 0.7197, 0.1213], ["N", "2i", 0.3249, 0.225, 0.5317], ["N", "2i", 0.4487, 0.6081, 0.7818]], "relaxed_in": "r²SCAN", "starting_structure": "a calculated one from the Materials Project"}, "values": {"electronic_permittivity": 4.67, "refractive_index": 2.16, "principal_refractive_indices": [2.138, 2.159, 2.189], "birefringence": 0.05, "reflectance_below_the_gap": 0.135, "electronic_polarisability_Å3_per_formula_unit": 21.2, "electronic_permittivity_tensor": [[4.65, 0.03, -0.03], [0.03, 4.61, 0.06], [-0.03, 0.06, 4.77]], "born_charges_e": [{"site": "Sr1", "mean": 2.41, "tensor": [[2.5, 0.14, 0.01], [0.11, 2.18, 0.3], [0.06, 0.31, 2.56]]}, {"site": "Sr2", "mean": 2.35, "tensor": [[2.5, -0.01, 0.05], [0.01, 2.32, -0.11], [0.04, -0.09, 2.23]]}, {"site": "Sr3", "mean": 2.4, "tensor": [[2.04, 0.06, -0.12], [0.15, 2.69, 0.19], [-0.14, 0.13, 2.46]]}, {"site": "Al1", "mean": 2.32, "tensor": [[2.56, -0.28, 0.22], [-0.32, 2.07, -0.24], [0.2, -0.2, 2.32]]}, {"site": "Al2", "mean": 2.37, "tensor": [[2.61, 0, 0.05], [0.04, 2.18, -0.32], [-0.02, -0.28, 2.32]]}, {"site": "Al3", "mean": 2.27, "tensor": [[1.9, 0.09, -0.23], [0.14, 2.65, 0], [-0.21, -0.06, 2.28]]}, {"site": "N1", "mean": -2.81, "tensor": [[-3.35, -0.24, 0.27], [-0.23, -2.42, 0.47], [0.23, 0.41, -2.66]]}, {"site": "N2", "mean": -2.87, "tensor": [[-2.91, 0, -0.18], [-0.07, -2.98, -0.07], [-0.21, 0.02, -2.73]]}, {"site": "N3", "mean": -2.83, "tensor": [[-2.67, -0.2, 0.11], [-0.27, -2.95, 0.4], [0.13, 0.51, -2.87]]}, {"site": "N4", "mean": -2.8, "tensor": [[-2.6, 0.32, -0.23], [0.24, -2.87, -0.16], [-0.12, -0.11, -2.92]]}, {"site": "N5", "mean": -2.82, "tensor": [[-2.59, 0.12, 0.05], [0.2, -2.88, -0.47], [0.04, -0.64, -2.99]]}]}, "ground_state": {"method": "r²SCAN", "program": "dft", "energy_above_hull_meV_per_atom": 0, "magnetic_order": "none"}, "run_times": {"this_property": ["HSE06 single point (22 atoms, 18 k-points): 17 s on 16 vCPUs (Intel Xeon).", "HSE06 DFPT permittivity and Born charges with their ground state (22 atoms, 18 k-points, further k-points of its own for the field's response): 53 s on 16 vCPUs (AMD EPYC).", "Together these used 19 vCPU-minutes."]}}